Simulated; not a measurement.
{"formula": "CuGaTe2", "space_group": "I-42d", "property": "point defect", "of": {"defect": "Cu on Ga's site"}, "method": {"name": "DD-RSH-CAM supercell at one k-point, with the atoms held where r²SCAN+rVV10 left them after a search in PBEsol, and corrected for its size", "program": "VASP 6.6.1, with our DFT code for the band gap and the permittivities, and pydefect 0.10.1 for the correction", "known_error": "This sort of defect wasn't checked systematically, but donors' levels deeper than 0.1 eV were 0.4 eV from measured ones on average, and anion vacancies' 0.2 eV."}, "notes": ["Charges from 0 to −4 were calculated, in a supercell of 48 atoms whose images lie 11.2 Å apart. There, at one mean-value k-point, away from Γ, VASP relaxed 14 defect structures with PBEsol, and then, with r²SCAN+rVV10, the best at each charge that the defect held. A relaxation stops, often at its first step in the second functional, once it is predicted to gain under 4 meV more in the first or 8 meV in the second, and that gain is counted. One that runs out of steps may have up to 50 meV left. The size correction (after Kumagai and Oba) uses a static permittivity of 13.0 to 13.7 by axis.", "Only the nearest neighbours are listed, so longer bonds may be left out.", "The remaining notes are on the crystal's structure and ground state.", "r²SCAN+rVV10 puts Cu's and Ag's filled d levels too high, so such a compound's gap is typically 0.6 to 1.1 eV too narrow, and can close.", "With spin–orbit coupling a gap in r²SCAN+rVV10 is usually too narrow, so it needn't be nearer the real one than the gap without."], "caution": "Some of these results are doubtful; see the notes after them.", "values": {"host_band_gap_eV": 1.74, "stable_charges": [0, -1, -2], "further_charges_may_be_stable": true, "transition_levels": [{"charges": "0/-1", "above_valence_band_eV": null, "below_conduction_band_eV": null}, {"charges": "-1/-2", "above_valence_band_eV": null, "below_conduction_band_eV": null}]}, "structure": {"cell": {"a": 5.998, "c": 11.964}, "sites": [["Cu", "4a", 0, 0, 0], ["Ga", "4b", 0, 0, 0.5], ["Te", "8d", 0.2383, 0.25, 0.125]], "relaxed_in": "r²SCAN+rVV10", "starting_structure": "a calculated one from the Materials Project"}, "ground_state": {"method": "r²SCAN+rVV10", "program": "our DFT code", "energy_above_hull_meV_per_atom": 0, "magnetic_order": "none"}, "notes_on_the_results": {"notes": ["VASP then ran DD-RSH-CAM on three of the defect's structures and on the perfect cell, with the atoms held. Those are the states that were stable in r²SCAN or might become so, and the hybrid hasn't tested any other charge. The valence-band top is the perfect cell's highest level, moved by r²SCAN's step from its k-point to the true top, and the gap of 1.7 eV is DD-RSH-CAM's by our DFT code. These values leave out spin–orbit coupling, which narrows the ground state's gap by 0.19 eV. DD-RSH-CAM's share of exact exchange falls from 100% at short range to 9% at long range, which is the inverse of the crystal's electronic permittivity, and is half way between at 0.4 Å. In our tests DD-RSH-CAM gives Cu₂O its measured gap, but makes those of CuCl, CuBr and CuI 0.5 to 0.8 eV too wide.", "A carrier is widely spread in the hybrid. In so small a cell its exchange with itself and the size correction then make its level too deep, so that isn't settled. In our tests such acceptors came out 0.15 to 0.35 eV deeper than measured.", "As the Fermi level rises through the gap, the defect's charge goes from 0 to −1, then −2. (0/−1) isn't settled, and came out 0.26 eV above the valence-band top and 1.48 eV below the conduction-band bottom. (−1/−2) isn't settled, and came out 0.62 eV above the valence-band top and 1.12 eV below the conduction-band bottom. No positive state was found to be stable in the gap.", "Counting from the valence-band top, the study from r²SCAN+rVV10's energies, in HSE06's gap of 1.4 eV, has (0/−1) at 0.11 eV; (−1/−2) at 0.41 eV. That puts (0/−1) 1.28 eV and (−1/−2) 0.98 eV below HSE06's conduction-band bottom.", "At a charge of −2, it has 4 Te at 2.55 Å, where Ga had 4 Te at 2.64 Å. At a charge of −1, with one unpaired electron and 34% of the atoms' spin on two Te and one Cu, it has 4 Te at 2.55 Å, where Ga had 4 Te at 2.64 Å. At a charge of 0, it has 4 Te at 2.54 to 2.56 Å, where Ga had 4 Te at 2.64 Å.", "At a charge of 0 and −1 a carrier has a wide orbital, which in so small a cell gains up to 0.15 eV too much by exchange with itself, so it may be bound that much less.", "Where Cu has a partly filled d or f shell, its levels are less sure, since its structures and spins are r²SCAN's, and a hybrid too can misplace such a shell. No run was made at a positive charge, since the search stops where PBEsol shows no level of the defect's own for more holes, so such a state isn't ruled out.", "The remaining notes are on the crystal's structure and ground state.", "Learned potentials relaxed some other structures of this formula and put them higher, and DFT didn't calculate them, so one may still be lower."]}, "run_times": {"this_property": ["Our DFT code, r²SCAN DFPT permittivity and Born charges with their ground state (8 atoms, 200 k-points, further k-points of its own for the field's response): 4.6 min on 4 vCPUs (Intel Xeon Platinum 8259CL).", "Our DFT code, RPA@r²SCAN dielectric matrix at one q-point with its ground state (8 atoms, 4 k-points, 898 empty bands, 150 eV screening cutoff): 13 s on 16 vCPUs (AMD EPYC).", "Our DFT code, DD-RSH-CAM single point (8 atoms, 75 k-points): 51 s on 16 vCPUs (Intel Xeon).", "Our DFT code, DD-RSH-CAM's screened stand-in single point with band energies (8 atoms, 75 k-points, bands at 2 k-points): 47 s on 16 vCPUs (AMD EPYC).", "Our DFT code, r²SCAN single point, 2 runs (8 atoms): 7 s (75 k-points) and 12 s (200 k-points) on 4 vCPUs (AMD EPYC).", "Our DFT code, r²SCAN single point with band energies, 3 runs (8 atoms): from 9 s (147 k-points, bands at 3 k-points) to 21 s (147 k-points, bands at 70 k-points) on 4 vCPUs (AMD EPYC), summing to 39 s.", "Our DFT code, HSE06 single point with band energies (8 atoms, 75 k-points, bands at 2 k-points): 49 s on 16 vCPUs (AMD EPYC).", "Our DFT code, r²SCAN DFPT Γ-point phonons, permittivity and Born charges with their ground state (8 atoms, 147 k-points, further k-points of its own for the field's response): 54 s on 16 vCPUs (AMD EPYC).", "pydefect, finite-size charge corrections, 14 runs: 2 to 3 s each on 4 vCPUs, summing to 35 s.", "Its runs, timed or not, include those on the perfect crystal, and the semilocal search for the defect's structures."]}}